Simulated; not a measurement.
{"material": "Al(111) on AlN(11−20) (wurtzite structure)", "family": "metal films on covalent crystals", "design": {"metal": "Al(111)", "substrate": "AlN(11-20)"}, "interface": "Al(111) on AlN(11−20) (wurtzite structure)", "metal_structure": "fcc", "model": "A clean film on a clean face, at 0 K. It is strained to a common cell with at least six of its atoms to a layer, and never to a smaller one or a multiple of that, even where the two lattices match, so it usually meets the face at many different sites. The work of adhesion is the work to part them, or twice the metal's surface energy if that is less. The contact angle follows from it by the Young–Dupré equation.", "method": "r²SCAN+rVV10 with PAW at 450 eV, in the DFT code. The learned potential PET-MAD searched for the face's reconstruction and the film's placing, and DFT relaxed the lowest that it found, with the ceramic's lower half held and the film's outer layers rigid. There is no dipole correction. Each material's crystal and surface energy, and an insulator's band edges, were calculated once beforehand, and aren't among this design's timed runs.", "check_against_measurements": {"summary": "This method failed its check. The work of adhesion was compared with published wetting, mostly read at second hand. Nearly all is of liquid drops, whose works were divided by 0.78, the median ratio of the liquids' measured tensions to the calculated surface energies. On 27 pairs, changes were 0.65 J/m² off, where 0.45 was allowed and predicting none gives 0.61, and the values were 0.7 J/m² too high on average, perhaps because the measured faces were oxidised. Changes of metal on one crystal were 0.44 off, against 0.70, and changes of crystal 0.92, against 0.36. The angle was not scored, and the height and the barrier are unchecked. Only six of the listed crystals were compared, and no film of Sb, Bi or a compound.", "properties": {}}, "caution": "Some of these results are doubtful; see the notes after them.", "work_of_adhesion_J_per_m2": 1.73, "work_to_part_J_per_m2": 1.73, "work_to_part_before_sides_relax_J_per_m2": 2.97, "work_to_part_by_PET_MAD_J_per_m2": 1.57, "given_back_as_sides_relax_J_per_m2": {"film": 0.8, "ceramic": 0.44}, "contact_angle_degrees": 47, "metal_surface_energy_J_per_m2": 1.03, "ceramic_surface_energy_mean_of_both_faces_J_per_m2": 2.71, "first_layer_above_highest_ceramic_atom_angstrom": 2.1, "first_layer_to_nearest_ceramic_atom": {"Al–Al": {"least_angstrom": 2.66, "mean_angstrom": 2.74, "film_atoms": 15, "film_atoms_near_the_least": 15, "near_means_within_angstrom": 0.35}, "Al–N": {"least_angstrom": 1.89, "mean_angstrom": 2.67, "film_atoms": 15, "film_atoms_near_the_least": 8, "near_means_within_angstrom": 0.35}}, "in_the_top_angstrom_of_a_cell_of_the_bare_face": "2 N and 2 Al", "area_angstrom2": 106.9, "film_principal_strains": [0.062, -0.0262], "angle_as_laid_between_film_shortest_in_plane_bond_and_face_shortest_repeat_degrees": 15.1, "k_mesh": [3, 3, 1], "electron_barrier_with_HSE06_edges_eV": 2.32, "ceramic_HSE06_gap_on_its_mesh_eV": 5.63, "barrier_range_over_the_middle_atoms_eV": 0.14, "barrier_definition": "The bulk's HSE06 conduction edge, lined up on the electrostatic potential at the slab's middle atoms, less the slab's r²SCAN+rVV10 Fermi level. The range is the span of those atoms' line-ups. That span is between single sites of a thin, relaxed slab, and isn't the mean's error. In 173 test designs the innermost atoms alone moved the mean by at most about 0.25 eV.", "bulk_HSE06_and_r2SCAN_edges_seconds_on_16_CPUs": 20, "structure_relaxed_by_PET_MAD": {"cell_angstrom": [[0.0, 9.945, 0.0], [-10.749, 0.0, 0.0], [0.0, 0.0, 28.037]], "elements": ["Al", "Al", "Al", "Al", "Al", "Al", "Al", "Al", "N", "N", "N", "N", "N", "N", "N", "N", "Al", "Al", "Al", "Al", "N", "N", "N", "N", "Al", "Al", "Al", "Al", "N", "N", "N", "N", "Al", "Al", "Al", "Al", "N", "N", "N", "N", "Al", "Al", "Al", "Al", "N", "N", "N", "N", "Al", "Al", "Al", "Al", "Al", "Al", "Al", "Al", "N", "N", "N", "N", "N", "N", "N", "N", "Al", "Al", "Al", "Al", "Al", "Al", "Al", "Al", "N", "N", "N", "N", "N", "N", "N", "N", "Al", "Al", "Al", "Al", "N", "N", "N", "N", "Al", "Al", "Al", "Al", "N", "N", "N", "N", "Al", "Al", "Al", "Al", "Al", "Al", "Al", "Al", "Al", "Al", "Al", "Al", "Al", "Al", "Al", "Al", "Al", "Al", "Al", "Al", "Al", "Al", "Al", "Al", "Al", "Al", "Al", "Al", "Al", "Al", "Al", "Al", "Al", "Al", "Al", "Al", "Al", "Al", "Al", "Al", "Al", "Al", "Al", "Al", "Al", "Al", "Al", "Al", "Al", "Al", "Al", "Al", "Al", "Al", "Al", "Al", "Al", "Al", "Al", "Al"], "positions_angstrom": [[-0.736, 9.861, 5.665], [-6.111, 9.861, 5.665], [-0.736, 4.888, 5.665], [-6.111, 4.888, 5.665], [-4.64, 2.401, 5.665], [-10.015, 2.401, 5.665], [-4.64, 7.374, 5.665], [-10.015, 7.374, 5.665], [-0.895, 3.124, 5.5], [-6.269, 3.124, 5.5], [-0.895, 8.097, 5.5], [-6.269, 8.097, 5.5], [-4.481, 0.638, 5.5], [-9.856, 0.638, 5.5], [-4.481, 5.61, 5.5], [-9.856, 5.61, 5.5], [-3.575, 0.017, 6.987], [-8.949, 0.017, 6.987], [-3.575, 4.99, 6.987], [-8.949, 4.99, 6.987], [-3.582, 3.092, 7.018], [-8.956, 3.092, 7.018], [-3.582, 8.065, 7.018], [-8.956, 8.065, 7.018], [-1.8, 2.504, 6.987], [-7.175, 2.504, 6.987], [-1.8, 7.476, 6.987], [-7.175, 7.476, 6.987], [-1.794, 0.606, 7.019], [-7.168, 0.606, 7.019], [-1.794, 5.578, 7.019], [-7.168, 5.578, 7.019], [-0.896, 0.004, 8.59], [-6.27, 0.004, 8.59], [-0.896, 4.976, 8.59], [-6.27, 4.976, 8.59], [-0.896, 3.078, 8.59], [-6.27, 3.078, 8.59], [-0.896, 8.051, 8.59], [-6.27, 8.051, 8.59], [-4.479, 2.49, 8.59], [-9.853, 2.49, 8.59], [-4.479, 7.462, 8.59], [-9.853, 7.462, 8.59], [-4.479, 0.592, 8.59], [-9.853, 0.592, 8.59], [-4.479, 5.565, 8.59], [-9.853, 5.565, 8.59], [-3.574, 0.006, 10.128], [-8.958, -0.003, 10.129], [-3.57, 4.968, 10.11], [-8.971, 4.971, 10.137], [-1.793, 2.489, 10.129], [-7.178, 2.482, 10.116], [-1.783, 7.456, 10.129], [-7.17, 7.46, 10.117], [-3.584, 3.072, 10.155], [-8.967, 3.074, 10.15], [-3.568, 8.058, 10.142], [-8.958, 8.047, 10.152], [-1.784, 0.593, 10.152], [-7.168, 0.59, 10.15], [-1.78, 5.56, 10.167], [-7.183, 5.565, 10.137], [-0.89, -0.006, 11.692], [-6.26, 0.002, 11.686], [-0.897, 4.971, 11.738], [-6.273, 4.959, 11.646], [-4.491, 2.474, 11.693], [-9.874, 2.479, 11.684], [-4.469, 7.46, 11.667], [-9.841, 7.438, 11.698], [-0.907, 3.08, 11.723], [-6.266, 3.076, 11.69], [-0.87, 8.049, 11.714], [-6.241, 8.062, 11.682], [-4.481, 0.587, 11.719], [-9.856, 0.584, 11.723], [-4.512, 5.579, 11.64], [-9.853, 5.554, 11.742], [-3.587, 9.903, 13.235], [-8.918, 9.902, 13.208], [-3.62, 4.984, 13.138], [-8.915, 4.97, 13.269], [-3.621, 3.11, 13.234], [-8.952, 3.085, 13.189], [-3.566, 8.03, 13.218], [-8.882, 8.027, 13.2], [-1.862, 2.488, 13.205], [-7.2, 2.489, 13.178], [-1.788, 7.451, 13.205], [-7.126, 7.424, 13.163], [-1.83, 0.609, 13.192], [-7.169, 0.619, 13.211], [-1.863, 5.576, 13.246], [-7.13, 5.553, 13.206], [-12.071, 12.926, 15.815], [-12.094, 10.353, 15.002], [-11.614, 17.844, 15.8], [-10.074, 15.133, 15.771], [-14.974, 12.996, 15.06], [-14.797, 10.36, 15.846], [-14.719, 7.353, 14.97], [-12.67, 15.434, 15.202], [-17.684, 13.044, 15.86], [-17.431, 10.441, 15.048], [-17.137, 7.901, 15.792], [-16.786, 15.311, 14.77], [-9.529, 12.648, 14.942], [-20.273, 10.146, 15.872], [-19.845, 17.554, 15.051], [-11.68, 14.271, 18.018], [-10.953, 11.549, 17.903], [-10.323, 8.878, 18.041], [-9.463, 16.238, 18.028], [-14.524, 14.868, 17.744], [-13.863, 12.195, 17.83], [-13.099, 9.539, 17.835], [-12.516, 16.819, 18.014], [-17.389, 15.541, 17.503], [-16.56, 12.929, 18.105], [-16.111, 10.188, 18.036], [-15.266, 17.521, 17.824], [-19.575, 13.592, 17.846], [-18.781, 11.0, 17.917], [-18.25, 8.253, 18.064], [-11.186, 15.792, 20.234], [-10.47, 13.139, 20.234], [-9.753, 10.487, 20.234], [-9.037, 7.835, 20.234], [-14.053, 16.454, 20.234], [-13.336, 13.802, 20.234], [-12.62, 11.15, 20.234], [-11.903, 8.498, 20.234], [-16.919, 17.118, 20.234], [-16.203, 14.465, 20.234], [-15.486, 11.813, 20.234], [-14.77, 9.161, 20.234], [-19.069, 15.128, 20.234], [-18.352, 12.476, 20.234], [-17.636, 9.824, 20.234], [-12.142, 12.697, 22.537], [-11.425, 10.045, 22.537], [-10.709, 17.338, 22.537], [-9.992, 14.686, 22.537], [-15.008, 13.36, 22.537], [-14.292, 10.708, 22.537], [-13.575, 8.056, 22.537], [-12.858, 15.349, 22.537], [-17.875, 14.023, 22.537], [-17.158, 11.371, 22.537], [-16.442, 8.719, 22.537], [-15.725, 16.012, 22.537], [-9.276, 12.034, 22.537], [-19.308, 9.382, 22.537], [-18.591, 16.676, 22.537]]}, "structure_relaxed_by_DFT": {"cell_angstrom": [[0.0, 9.945, 0.0], [-10.749, 0.0, 0.0], [0.0, 0.0, 28.037]], "elements": ["Al", "Al", "Al", "Al", "Al", "Al", "Al", "Al", "N", "N", "N", "N", "N", "N", "N", "N", "Al", "Al", "Al", "Al", "N", "N", "N", "N", "Al", "Al", "Al", "Al", "N", "N", "N", "N", "Al", "Al", "Al", "Al", "N", "N", "N", "N", "Al", "Al", "Al", "Al", "N", "N", "N", "N", "Al", "Al", "Al", "Al", "Al", "Al", "Al", "Al", "N", "N", "N", "N", "N", "N", "N", "N", "Al", "Al", "Al", "Al", "Al", "Al", "Al", "Al", "N", "N", "N", "N", "N", "N", "N", "N", "Al", "Al", "Al", "Al", "N", "N", "N", "N", "Al", "Al", "Al", "Al", "N", "N", "N", "N", "Al", "Al", "Al", "Al", "Al", "Al", "Al", "Al", "Al", "Al", "Al", "Al", "Al", "Al", "Al", "Al", "Al", "Al", "Al", "Al", "Al", "Al", "Al", "Al", "Al", "Al", "Al", "Al", "Al", "Al", "Al", "Al", "Al", "Al", "Al", "Al", "Al", "Al", "Al", "Al", "Al", "Al", "Al", "Al", "Al", "Al", "Al", "Al", "Al", "Al", "Al", "Al", "Al", "Al", "Al", "Al", "Al", "Al", "Al", "Al"], "positions_angstrom": [[-0.736, 9.861, 5.665], [-6.111, 9.861, 5.665], [-0.736, 4.888, 5.665], [-6.111, 4.888, 5.665], [-4.64, 2.401, 5.665], [-10.015, 2.401, 5.665], [-4.64, 7.374, 5.665], [-10.015, 7.374, 5.665], [-0.895, 3.124, 5.5], [-6.269, 3.124, 5.5], [-0.895, 8.097, 5.5], [-6.269, 8.097, 5.5], [-4.481, 0.638, 5.5], [-9.856, 0.638, 5.5], [-4.481, 5.61, 5.5], [-9.856, 5.61, 5.5], [-3.575, 0.017, 6.987], [-8.949, 0.017, 6.987], [-3.575, 4.99, 6.987], [-8.949, 4.99, 6.987], [-3.582, 3.092, 7.018], [-8.956, 3.092, 7.018], [-3.582, 8.065, 7.018], [-8.956, 8.065, 7.018], [-1.8, 2.504, 6.987], [-7.175, 2.504, 6.987], [-1.8, 7.476, 6.987], [-7.175, 7.476, 6.987], [-1.794, 0.606, 7.019], [-7.168, 0.606, 7.019], [-1.794, 5.578, 7.019], [-7.168, 5.578, 7.019], [-0.896, 0.004, 8.59], [-6.27, 0.004, 8.59], [-0.896, 4.976, 8.59], [-6.27, 4.976, 8.59], [-0.896, 3.078, 8.59], [-6.27, 3.078, 8.59], [-0.896, 8.051, 8.59], [-6.27, 8.051, 8.59], [-4.479, 2.49, 8.59], [-9.853, 2.49, 8.59], [-4.479, 7.462, 8.59], [-9.853, 7.462, 8.59], [-4.479, 0.592, 8.59], [-9.853, 0.592, 8.59], [-4.479, 5.565, 8.59], [-9.853, 5.565, 8.59], [-3.578, 0.01, 10.137], [-8.963, 0.001, 10.141], [-3.568, 4.968, 10.114], [-8.976, 4.975, 10.148], [-1.79, 2.491, 10.14], [-7.177, 2.485, 10.128], [-1.782, 7.458, 10.139], [-7.171, 7.465, 10.127], [-3.582, 3.071, 10.144], [-8.968, 3.076, 10.139], [-3.567, 8.061, 10.122], [-8.96, 8.05, 10.14], [-1.786, 0.594, 10.139], [-7.172, 0.591, 10.14], [-1.78, 5.561, 10.153], [-7.188, 5.568, 10.12], [-0.895, 0.0, 11.701], [-6.27, 0.012, 11.702], [-0.906, 4.979, 11.751], [-6.274, 4.968, 11.643], [-4.489, 2.486, 11.706], [-9.873, 2.489, 11.695], [-4.47, 7.464, 11.657], [-9.842, 7.449, 11.706], [-0.906, 3.088, 11.709], [-6.265, 3.083, 11.675], [-0.871, 8.053, 11.697], [-6.241, 8.073, 11.665], [-4.491, 0.598, 11.699], [-9.863, 0.593, 11.707], [-4.51, 5.581, 11.611], [-9.859, 5.565, 11.729], [-3.6, 9.918, 13.224], [-8.948, 9.924, 13.228], [-3.663, 5.01, 13.157], [-8.914, 4.996, 13.272], [-3.62, 3.126, 13.234], [-8.932, 3.11, 13.165], [-3.55, 8.049, 13.168], [-8.879, 8.045, 13.185], [-1.848, 2.51, 13.222], [-7.176, 2.506, 13.197], [-1.769, 7.459, 13.224], [-7.113, 7.452, 13.18], [-1.846, 0.627, 13.172], [-7.186, 0.63, 13.214], [-1.886, 5.58, 13.239], [-7.123, 5.576, 13.183], [-11.952, 12.945, 15.765], [-12.249, 10.373, 15.024], [-11.608, 17.861, 15.743], [-10.114, 15.218, 15.706], [-14.856, 13.057, 15.114], [-14.926, 10.302, 15.795], [-14.688, 7.435, 14.936], [-12.738, 15.448, 15.234], [-17.567, 13.101, 15.816], [-17.604, 10.44, 15.106], [-17.1, 7.897, 15.76], [-16.727, 15.365, 14.732], [-9.386, 12.722, 14.973], [-20.418, 10.204, 15.809], [-19.786, 17.636, 15.075], [-11.671, 14.274, 17.997], [-10.927, 11.551, 17.878], [-10.285, 8.882, 18.012], [-9.428, 16.25, 17.99], [-14.475, 14.871, 17.692], [-13.815, 12.182, 17.754], [-13.066, 9.531, 17.771], [-12.489, 16.82, 17.976], [-17.35, 15.56, 17.529], [-16.502, 12.934, 18.066], [-16.105, 10.213, 18.042], [-15.215, 17.549, 17.796], [-19.562, 13.6, 17.782], [-18.771, 11.011, 17.811], [-18.24, 8.289, 18.025], [-11.178, 15.788, 20.202], [-10.462, 13.136, 20.202], [-9.745, 10.484, 20.202], [-9.029, 7.832, 20.202], [-14.045, 16.451, 20.202], [-13.328, 13.799, 20.202], [-12.612, 11.147, 20.202], [-11.895, 8.495, 20.202], [-16.911, 17.114, 20.202], [-16.195, 14.462, 20.202], [-15.478, 11.81, 20.202], [-14.761, 9.158, 20.202], [-19.061, 15.125, 20.202], [-18.344, 12.473, 20.202], [-17.628, 9.821, 20.202], [-12.134, 12.694, 22.506], [-11.417, 10.042, 22.506], [-10.701, 17.335, 22.506], [-9.984, 14.683, 22.506], [-15.0, 13.357, 22.506], [-14.284, 10.705, 22.506], [-13.567, 8.053, 22.506], [-12.85, 15.346, 22.506], [-17.866, 14.02, 22.506], [-17.15, 11.368, 22.506], [-16.433, 8.716, 22.506], [-15.717, 16.009, 22.506], [-9.267, 12.031, 22.506], [-19.3, 9.379, 22.506], [-18.583, 16.672, 22.506]]}, "notes_on_the_results": {"warnings": ["The first layer's atoms have moved sideways against one another by 0.8 Å in rms, so that layer has turned or rearranged under the rest of the film, and the results are for that structure. In PET-MAD this placing takes 1.57 J/m² to part, against a median of 1.56 for all 16."]}, "run_times": ["search of a film's placings with PET-MAD (156 atoms): 133 s on 16 vCPUs (Intel Xeon).", "r²SCAN+rVV10 relaxation of a slab, 6 runs (60 to 156 atoms): 54 to 533 s each on 16 vCPUs (AMD EPYC, Intel Xeon).", "r²SCAN+rVV10 levels of a slab (156 atoms): 83 s on 16 vCPUs (Intel Xeon)."]}